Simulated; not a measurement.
{"film": "amorphous In–Zn oxide (In:Zn = 1:5)", "defect": "one H in an oxygen vacancy", "method": "Plane-wave PAW DFT in VASP 6.6.1, with the potentials In_d, Ga_d_GW, Zn, O and H, at 450 eV, in a periodic amorphous cell of about 72 metal atoms, made self-consistent at the one k-point (¼, ¼, ¼). Each run begins with a rough one in PBEsol, which in a charged cell gives a BRMIX warning, as it starts from neutral atoms. Every run is a single point at a structure that r²SCAN relaxed in our DFT code, in a cell that a learned potential had quenched. A defect's structure is a minimum from a search about one site. It needn't be the lowest there, nor its charge the stable one. The cell has one defect for about 100 O, and a uniform background cancels any charge. Its O are matched to the perfect film's by the least movement, which also names any vacant site, and a distance from the defect is from the nearest of that site and its H. r²SCAN and LAK are meta-GGAs, and HSE06 is a screened hybrid. A quadrupole coupling, as NMR sees it, is C_Q = eQV_zz/h, where V_zz is the largest principal value in size of the electric field gradient at the nucleus, with the atoms at rest and no spin. η is that tensor's asymmetry, from 0 to 1, and near 1 the sign of C_Q means little. Q is 2.85783 for ²H, −25.58 for ¹⁷O, 772 for ¹¹⁵In, 107 for ⁷¹Ga and 122 for ⁶⁷Zn, in mb (Pyykkö, Mol. Phys. 116, 1328, 2018), the last good to 8%. The cores are frozen, so their polarisation is left out. The atoms described are any H, any hydroxyl's O, the nearest metal to any H on metal and, where electrons are trapped, the nearby metal or pair of metals whose spheres gain most s electrons in r²SCAN. Beside an H, those must also match the metals that hold the electrons in our DFT code. If that leaves no O or no metal, the most changed one is added, which is that within 4 Å whose 1s level the defect moves most, up or down. In, Ga and Zn count as bonded to O within 2.65, 2.35 and 2.5 Å, and to H within 2.45, 2.2 and 2.25, and H to O within 1.3.", "film's_making": "The film is modelled by 6 cubic, periodic and stoichiometric cells of 150 atoms, with no surface and no hydrogen of their own. A learned potential cooled each from a melt, at 30 K/ps from 1,900 to 700 K, at no pressure. Most compositions were cooled more slowly, but those like this one then tend to crystallise. 2 more of this film's cells were dropped for beginning to crystallise. r²SCAN relaxed the cells to zero pressure, though a cube keeps a shear stress of about 1 GPa, and aged them: it put a vacancy (neutral, and +2) or a proton at each O, or a hydride beside each metal atom, relaxed, undid that and relaxed again, and kept any form that was over 0.04 eV lower with no O–O or metal–metal bond. A wider search can still find lower ones. A sputtered or ALD film isn't made so, and its structure may differ.", "known_errors": "Against PySCF's r²SCAN with all electrons in 11 small molecules, the gradients at In, Ga and Zn were on average 10 to 12% too small with the usual potentials, and 2 to 4% with semicore ones, which free the next s and p shells. With either they were about 4% too small at O, and 3% too large at H. In four cells of amorphous InGaZnO₄, semicore potentials raised In's by 10%, Ga's by 9% and Zn's by 4%. No value here is corrected for that. In five defects' cells with the usual potentials, a cutoff of 600 eV or four k-points moved an element's in r²SCAN by under 1% on average. No larger cell was tried, and no second code has repeated a film.", "lab_check": "Against seven measured couplings of Zn, Ga and O in crystalline oxides and hydroxides, r²SCAN's median miss was 20%, which misses our bar of 15%, LAK's 20% and HSE06's 18%. r²SCAN's were 20 to 26% too small at three Ga, 43% at the one Zn, and up to 17% too large at three O. With semicore potentials, which we tried afterwards, its median miss was 18%. We found none at In or H, or in a film.", "series": "Quadrupole couplings: single H atoms in oxygen vacancies in amorphous In–Zn oxide (In:Zn = 1:5)", "cell": {"name": "cell 2, site 94", "atoms_with_no_defect": "In12 Zn60 O78", "side_Å": 12.24, "film's_density_g/cm³": 5.92}, "charge": "+1", "hydrogen_is": "H on metal", "metals_about_the_vacant_site_in_the_perfect_film": "Zn4", "atoms_within_4_Å_of_the_defect_or_described_below,_by_their_numbers_in_this_cell,_xyz_in_Å": "the vacant site: 0.28 0.08 0.49; H 149: 0.00 0.00 0.00; Zn 39: -0.60 -1.48 0.61; Zn 71: 1.56 0.00 -0.79; Zn 25: -0.91 2.07 0.10; O 124: -0.33 -1.28 2.58; O 118: 0.27 2.62 1.65; O 85: 2.73 -0.97 1.43; O 134: 2.47 1.75 -0.32; O 84: 1.08 0.25 -2.67; Zn 56: 1.56 -0.84 2.93; O 99: -2.35 1.23 1.34; O 101: -2.54 -1.59 0.23; O 126: -1.04 2.26 -1.83; Zn 30: -1.86 -0.06 2.73; O 137: 0.42 -3.08 0.28; O 77: 2.28 -1.83 -1.19; In 8: 2.41 2.30 1.77; In 4: -0.77 0.66 -3.33; Zn 61: 0.05 1.90 3.50; O 108: 1.88 1.10 3.47; Zn 47: 2.53 -2.71 0.59; Zn 58: -2.78 -1.59 -1.87; In 0: 0.72 -3.13 -1.88; Zn 36: -3.73 0.21 0.26; O 83: -2.72 0.18 -2.71; O 140: -1.37 -2.78 -2.46", "nuclei": [{"nucleus": "²H of atom 149", "is": "an H on metal", "neighbours_(and_how_many_O_each_metal_has)": "Zn at 1.71 Å (3 O), Zn at 1.75 Å (3 O); nearest O at 2.89 and 2.90 Å", "C_Q_MHz": {"r²SCAN": 0.044, "LAK": 0.044, "HSE06": 0.045}, "η": {"r²SCAN": 0.79, "LAK": 0.79, "HSE06": 0.82}}, {"nucleus": "¹⁷O of atom 84", "is": "the most changed O within 4 Å", "neighbours_(and_how_many_O_each_metal_has)": "Zn at 1.93 Å (4 O), Zn at 1.95 Å (3 O), In at 2.01 Å (5 O)", "from_the_defect_Å": 2.89, "in_the_perfect_film": "Zn at 1.97 Å (4 O), Zn at 1.99 Å (4 O), In at 2.04 Å (5 O), In at 2.35 Å (6 O)", "moved_from_there_Å": 0.71, "in_the_perfect_film_in_r²SCAN": {"C_Q_MHz": -2.07, "η": 0.69}, "C_Q_MHz": {"r²SCAN": 4.04, "LAK": 3.71, "HSE06": 4.33}, "η": {"r²SCAN": 0.95, "LAK": 0.98, "HSE06": 0.92}}, {"nucleus": "⁶⁷Zn of atom 39", "is": "the nearest metal to an H on metal", "neighbours": "O at 1.92, 1.98 and 2.00 Å; H at 1.71 Å; nearest metal Zn at 2.85 Å", "from_the_defect_Å": 1.71, "in_the_perfect_film": "O at 1.90, 1.94, 1.99 and 2.02 Å; nearest metal Zn at 2.70 Å", "moved_from_there_Å": 0.25, "in_the_perfect_film_in_r²SCAN": {"C_Q_MHz": 19.5, "η": 0.49}, "C_Q_MHz": {"r²SCAN": -10.6, "LAK": -10.6, "HSE06": -10.9}, "η": {"r²SCAN": 0.72, "LAK": 0.72, "HSE06": 0.69}}], "other_atoms_within_4_Å": {"columns": "the atom (and its neighbours), its distance from the defect in Å, C_Q in MHz in the perfect film in r²SCAN, the same here in r²SCAN, LAK and HSE06, and η here in r²SCAN", "rows": ["Zn 71 (3 O and 1 H, was 4 O) 1.75 -14.8 11.1 10.9 10.9 0.73", "Zn 25 (4 O, was 5 O) 2.27 -11.0 -21.0 -21.4 -21.8 0.20", "O 124 (Zn4) 2.57 1.69 2.65 2.58 2.69 0.64", "O 118 (InZn3) 2.80 1.82 1.13 1.05 1.20 0.98", "O 85 (Zn3, was Zn4) 2.82 2.86 -2.55 -2.46 -2.61 0.64", "O 134 (InZn3) 2.86 2.52 2.37 2.27 2.45 0.43", "Zn 56 (4 O) 2.90 -17.2 16.0 16.4 16.6 0.69", "O 99 (Zn4) 2.97 2.15 -1.76 1.68 -1.85 0.97", "O 101 (InZn3) 3.01 2.45 -2.92 -2.77 -3.14 0.68", "O 126 (InZn3) 3.09 -1.98 -2.55 -2.44 -2.57 0.76", "Zn 30 (4 O) 3.11 15.1 12.0 12.4 12.4 0.75", "O 137 (InZn3) 3.12 1.80 1.26 1.21 1.29 0.87", "O 77 (InZn3) 3.15 -1.64 -2.13 -2.00 -2.27 0.49", "In 8 (5 O) 3.33 127 92 91 98 0.86", "In 4 (5 O) 3.48 -104 -228 -226 -242 0.37", "Zn 61 (4 O) 3.52 19.2 -13.8 -14.1 -14.6 0.39", "O 108 (InZn3) 3.53 -2.09 1.93 1.87 2.00 0.88", "Zn 47 (5 O) 3.58 -20.5 19.1 19.6 19.7 0.68", "Zn 58 (4 O, was 5 O) 3.71 17.2 25.1 25.7 25.6 0.73", "In 0 (6 O) 3.72 -181 188 186 199 0.08", "Zn 36 (5 O) 3.74 14.5 15.6 16.0 15.8 0.51", "O 83 (InZn3) 3.85 1.63 1.93 1.92 1.95 0.36", "O 140 (InZn3) 3.96 2.72 2.88 2.77 3.00 0.64"]}, "run_times": ["r²SCAN ground state, with core levels and field gradients, in VASP, 2 runs (150 atoms): 463 to 487 s each on 16 vCPUs (AMD EPYC, Intel Xeon).", "LAK ground state, with core levels and field gradients, in VASP (150 atoms): 587 s on 16 vCPUs (AMD EPYC).", "HSE06 ground state, with core levels and field gradients, in VASP (150 atoms): 1,934 s on 16 vCPUs (Intel Xeon)."]}